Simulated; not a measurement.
{"formula": "TaRu", "space_group": "P4/mmm", "property": "surface energy and work function", "of": {"face": "(1 0 0)", "terminations": ["Ta, with Ru at 1.52 Å beneath it as cut", "Ru, with Ta at 1.52 Å beneath it as cut"]}, "method": {"name": "r²SCAN on a slab", "program": "dft", "known_error": "In our r²SCAN tests, work functions were 0.2 eV too low on average and up to 0.7 (37 faces of 16 crystals), and five elements' mean surface energies within 21% of measurement; compounds' are untested."}, "notes": ["The surface stress is rough: in our test on one face of a metal, it went from 0.8 to 1.9 N/m with the mesh and the thickness.", "The cut breaks 38.7 Ta–Ru (2.74 Å), 9.7 Ru–Ru (3.04 Å) and 9.7 Ta–Ta (3.04 Å) bonds per nm², for the two new faces together.", "The slab's two sides differ, so its energy and stress are their means, and any pair of numbers is in the order of the terminations.", "The slab is bare and stoichiometric. A learned potential (PET-OMat) chose its cut and starting positions, from which r²SCAN relaxed it, with its middle held. A reconstruction may have been missed, and no other thickness was tried.", "The values leave out spin–orbit coupling.", "The remaining notes are on the crystal's structure and ground state.", "A real form can lie above another if it is made at high pressure or temperature. DFT can also misrank two forms, as r²SCAN puts rutile above anatase, and hcp Co above bcc."], "caution": "The crystal's structure or ground state is in some doubt; see the notes after the results.", "structure": {"cell": {"a": 3.044, "c": 3.393}, "sites": [["Ta", "1a", 0, 0, 0], ["Ru", "1d", 0.5, 0.5, 0.5]], "relaxed_in": "r²SCAN", "starting_structure": "a measured one from the Crystallography Open Database", "slab": {"atoms": 10, "thickness_A": 15.2, "surface_cell": {"a": 3.04, "b": 3.39, "gamma": 90.0}}}, "values": {"mean_surface_energy_J_per_m2": 2.89, "work_function_eV": [4.16, 3.95], "mean_tensile_surface_stress_averaged_over_directions_N_per_m": 2.1, "outer_atoms_move_out_from_slab_middle_A": [{"Ta": -0.16}, {"Ru": -0.22}]}, "ground_state": {"method": "r²SCAN", "program": "dft", "energy_above_hull_meV_per_atom": 76, "magnetic_order": "none"}, "notes_on_the_results": {"notes": ["Another cut of this face gives 2.72 J/m².", "The remaining notes are on the crystal's structure and ground state.", "The crystal lies 76 meV per atom above another structure of this formula, one from our own calculations in space group P2/m."]}, "run_times": {"this_property": ["The learned potential PET-OMat, screening and relaxations of candidate slabs, 3 runs (at most 112 atoms): from 17 s (1 face) to 54 s (12 faces) on 16 vCPUs (AMD EPYC), summing to 91 s.", "r²SCAN relaxation in a fixed cell, 4 runs (cell with vacuum): from 25 s (14 atoms, 96 k-points, 4 steps) to 51 s (20 atoms, 64 k-points, 3 steps) on 16 vCPUs (AMD EPYC), summing to 2.6 min.", "r²SCAN single point, 3 runs (cell with vacuum): from 10 s (14 atoms, 216 k-points) to 66 s (20 atoms, 144 k-points) on 16 vCPUs (AMD EPYC), summing to 92 s.", "r²SCAN single point, 5 runs: from 14 s (4 atoms, 3,380 k-points) to 2.7 min (10 atoms, 288 k-points, cell with vacuum) on 4 vCPUs, summing to 4.8 min.", "Together these used 1.8 vCPU-hours.", "These runs were for 4 cuts of its faces together."]}}